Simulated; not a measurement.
{"formula": "BaMg2IrAl", "space_group": "P4/mmm", "property": "plasma frequency and Fermi velocity", "method": {"name": "r²SCAN", "program": "The DFT code and BoltzTraP2 26.3.1", "known_error": "In our tests on 28 metals, its plasma frequencies missed the measured ones by 13% in the median and were mostly too high, most of all in the magnets Fe and FeSn, at 1.7 and 2.6 times the measured."}, "notes": ["BoltzTraP2 interpolated the bands from 2541 irreducible k-points. The sums over the Fermi surface are at 300 K, without spin–orbit coupling. The plasma frequency is Drude's, unscreened. All electrons are taken to have one mean free path λ, which isn't calculated. Correlations that make electrons heavier are left out.", "These are the figures of the magnetic order that is given, and can change much with that order."], "structure": {"cell": {"a": 5.111, "c": 4.835}, "sites": [["Ba", "1a", 0, 0, 0], ["Mg", "2e", 0, 0.5, 0.5], ["Ir", "1d", 0.5, 0.5, 0.5], ["Al", "1c", 0.5, 0.5, 0]], "relaxed_in": "r²SCAN", "starting_structure": "a calculated one from the Alexandria database"}, "values": {"plasma_frequency_eV": 3.0, "rms_fermi_velocity_1e5_m_per_s": 5.45, "resistivity_times_mean_free_path_1e-16_ohm_m2": 33.2, "lowest_plasma_frequency_eV": 2.61, "highest_plasma_frequency_eV": 3.66, "resistivity_times_mean_free_path_along_best_axis_1e-16_ohm_m2": 20.3, "resistivity_times_mean_free_path_along_worst_axis_1e-16_ohm_m2": 48.5}, "ground_state": {"method": "r²SCAN", "program": "dft", "energy_above_hull_meV_per_atom": null, "magnetic_order": "antiferromagnetic", "kind_of_order_is_decided_in_this_method": false}, "notes_on_the_results": {"notes": ["The plasma frequency is 2.61 eV in the ab plane and 3.66 along c, with a root mean square of 3.00. On their own k-mesh, these sums have 0.29 states per eV and atom at the Fermi level.", "The resistivity times λ is 48.5 × 10⁻¹⁶ Ω m² in the ab plane and 20.3 along c, with a harmonic mean of 33.2.", "The remaining notes are on the crystal's structure and ground state.", "The magnetic order is undecided, since the lowest states are too close to rank with confidence. Each spin is spread over several atoms or lies between them. The spin density's absolute value adds up to 0.28 μB per formula unit, and the moments within atomic spheres, without their signs, to 0.05. The state that counts as parallel spins has a net moment of 0.22 μB per formula unit, though part of that state's own spin density is opposed, so that its absolute value adds up to 0.31. DFT often gives a metal weak moments that the real one lacks, so this one's may not be real."]}, "run_times": {"this_property": ["r²SCAN single point with band energies, 7 runs (10 atoms, 360 k-points, spin-polarised): from 97 s (bands at 320 k-points) to 2.9 min (bands at 150 k-points) on 4 vCPUs (Intel Xeon), summing to 16 min.", "r²SCAN single point with band energies, 5 runs (10 atoms, 360 k-points, spin-polarised): from 38 s to 2.2 min (both of those: bands at 475 k-points) on 16 vCPUs (Intel Xeon), summing to 6.8 min.", "BoltzTraP2, band interpolation and Boltzmann transport, 5 runs (10 atoms, 12 bands): from 10 s (64 irreducible k-points) to 58 s (2,541 irreducible k-points) on 4 vCPUs, summing to 1.8 min.", "Together these used 3.0 vCPU-hours."]}}